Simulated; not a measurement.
{"formula": "Sr16Cu8O23", "space_group": "P-1", "property": "surface energy and band edges", "of": {"face": "(0 1 0)", "termination": "O (out of SrO), with Cu at 0.71 Å, Sr (out of SrO) at 1.19 Å, O (out of SrO) at 1.41 Å, O at 2.17 Å, Sr at 2.31 Å, O at 2.43 Å, Sr (out of SrO) at 2.56 Å and Cu at 2.91 Å beneath it as cut"}, "method": {"name": "r²SCAN on a slab, with HSE06 for the band edges that are marked so", "program": "dft", "known_error": "Magnets with a gap are untested, and on ten faces of other crystals ionisation energies were on average 0.8 eV too low in r²SCAN and 0.4 eV off in HSE06, and up to 1.7 and 1.1 too low."}, "notes": ["The slab was started in the crystal's magnetic order, and no other was tried at the face.", "The band edges are the crystal's own, and leave out the face's states in the gap.", "The moments are sizes, for each element's outermost atoms, however deep those lie. Each is within a sphere whose radius is about 0.4 of its atom's shortest bond, so a change in that bond at the face changes the value by that alone.", "The cut isn't flat, but goes round some atoms.", "The cut breaks 21.0 Sr–O (2.51 to 2.65 Å) and 2.6 Cu–O (1.96 Å) bonds per nm², for the two new faces together.", "The slab's atoms weren't shaken in DFT, so any distortion that orders the orbitals at the face may have been missed. In our tests with a U on six faces whose ions have a choice of orbitals, shaking lowered two surface energies, by 12 and 23%.", "The slab is bare and stoichiometric. A learned potential (PET-OMat) chose its cut and starting positions, from which r²SCAN relaxed it, with its middle held. A reconstruction may have been missed.", "The remaining notes are on the crystal's structure and ground state.", "r²SCAN binds monovalent Cu in oxides too weakly against divalent Cu and the metal, by about 0.1 eV for each Cu atom in our test against measurement. So it makes Cu₂O unstable against CuO and Cu, though the real one is stable.", "r²SCAN can choose the wrong magnetic order, or give one to a crystal that really has none."], "caution": "The crystal's structure or ground state is in some doubt; see the notes after the results.", "structure": {"cell": {"a": 6.832, "b": 10.105, "c": 11.248, "alpha": 106.57, "beta": 98.12, "gamma": 105.87}, "sites": [["Sr", "2i", 0.0305, 0.7411, 0.3748], ["Sr", "2i", 0.0927, 0.3861, 0.3775], ["Sr", "2i", 0.1553, 0.8632, 0.1251], ["Sr", "2i", 0.2065, 0.5093, 0.1283], ["Sr", "2i", 0.2818, 0.9914, 0.8742], ["Sr", "2i", 0.3418, 0.6412, 0.8713], ["Sr", "2i", 0.4054, 0.1138, 0.6255], ["Sr", "2i", 0.4657, 0.7612, 0.6229], ["Cu", "2i", 0.0668, 0.0653, 0.3763], ["Cu", "2i", 0.1869, 0.1862, 0.1255], ["Cu", "2i", 0.3218, 0.3208, 0.8793], ["Cu", "2i", 0.4394, 0.4379, 0.6271], ["O", "1a", 0, 0, 0], ["O", "2i", 0.0472, 0.7372, 0.8742], ["O", "2i", 0.1052, 0.4021, 0.8845], ["O", "2i", 0.1156, 0.1163, 0.7457], ["O", "2i", 0.168, 0.8562, 0.6223], ["O", "2i", 0.2059, 0.5153, 0.6255], ["O", "2i", 0.253, 0.2511, 0.5017], ["O", "2i", 0.3012, 0.9861, 0.3755], ["O", "2i", 0.3265, 0.6394, 0.3727], ["O", "2i", 0.3731, 0.3739, 0.2483], ["O", "2i", 0.4183, 0.1069, 0.1256], ["O", "2i", 0.4474, 0.7461, 0.1157]], "relaxed_in": "r²SCAN", "starting_structure": "a calculated one from the Materials Project", "slab": {"atoms": 141, "thickness_A": 27.4, "surface_cell": {"a": 6.83, "b": 11.25, "gamma": 81.9}}}, "values": {"surface_energy_J_per_m2": 1.28, "ionisation_energy_eV": 4.22, "electron_affinity_eV": 3.26, "ionisation_energy_hse06_eV": 4.97, "electron_affinity_hse06_eV": 2.39, "gap_at_face_eV": 0.86, "empty_surface_states_below_conduction_bottom_eV": 0.1, "tensile_surface_stress_averaged_over_directions_N_per_m": 0.0, "outer_atoms_move_out_from_slab_middle_A": {"O": -0.19}, "moment_within_spheres_of_topmost_atoms_μB": {"Cu": 0.35}, "their_moment_within_spheres_in_the_crystal_μB": {"Cu": 0.46}}, "ground_state": {"method": "r²SCAN", "program": "dft", "energy_above_hull_meV_per_atom": 17, "magnetic_order": "antiferromagnetic"}, "notes_on_the_results": {"notes": ["The remaining notes are on the crystal's structure and ground state.", "Without a U, the gap in r²SCAN of a compound with moments on an open d shell can be several times too narrow."]}, "run_times": {"this_property": ["The learned potential PET-OMat, first guess at the structure, which DFT may not use (47 atoms): 10 s on 4 vCPUs (AMD EPYC).", "The learned potential PET-OMat, screening and relaxations of candidate slabs, 4 runs: from 85 s (at most 96 atoms, 1 face) to 6.7 min (at most 200 atoms, 5 faces) on 16 vCPUs, summing to 15 min.", "r²SCAN relaxation in a fixed cell, 8 runs (spin-polarised, cell with vacuum): from 91 s (47 atoms, 12 k-points, 6 steps) to 13 min (94 atoms, 24 k-points, 6 steps) on 16 vCPUs, summing to 53 min.", "r²SCAN relaxation in a fixed cell (188 atoms, 6 k-points, spin-polarised, cell with vacuum, 9 steps): 18 min on 32 vCPUs (Intel Xeon).", "r²SCAN single point, 19 runs (spin-polarised): from 40 s (94 atoms, 4 k-points, cell with vacuum) to 25 min (94 atoms, 48 k-points, cell with vacuum) on 16 vCPUs, summing to 2.6 h.", "r²SCAN single point with band energies, 6 runs (spin-polarised): from 36 s (47 atoms, 12 k-points, bands at 1 k-point) to 41 min (188 atoms, 9 k-points, bands at 14 k-points, cell with vacuum) on 16 vCPUs, summing to 97 min.", "HSE06 single point with band energies (47 atoms, 12 k-points, bands at 6 k-points, spin-polarised): 4.2 min on 32 vCPUs (Intel Xeon).", "HSE06 single point, 4 runs (spin-polarised, cell with vacuum): from 7.5 min (47 atoms, 6 k-points) to 44 min (94 atoms, 6 k-points) on 16 vCPUs (Intel Xeon), summing to 1.7 h.", "Together these used 124 vCPU-hours.", "These runs were for 4 cuts of its faces together."]}}